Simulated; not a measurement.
{"formula": "Mo3N2Cl11", "space_group": "Pca2_1", "property": "relaxed structure and formation energy", "method": {"name": "r²SCAN+U+rVV10 (U = 2.7 eV on Mo)", "program": "dft", "known_error": "On oxides and halides with a U in our tests, it missed measured formation enthalpies by 0.03 eV per atom and volumes by 2% on average. Its competing phases and elements may have used any of our builds. Put on one zero, their energies agreed within 0.13 meV per atom in nine of ten, but about one magnetic run in fifty ended in another state."}, "notes": ["The hull is built from a list of measured and predicted phases of these elements, in the same method. Most of those were relaxed by a learned potential and then loosely by DFT, which in a few left the potential's cell as it was.", "The energies of the metals with a U, and of O₂, F₂ and Cl₂, each have a shift that is fitted to measured formation enthalpies.", "A label such as Mo1 counts that element's sites, in the structure's order.", "The formation energy is relative to Mo's fitted energy, N₂ molecules and Cl₂'s fitted energy.", "Our list of phases has no other structure of this formula, so none was compared.", "r²SCAN+U+rVV10 can choose the wrong magnetic order, or give one to a crystal that really has none.", "A U can give moments to a compound with one d electron that really has none, as it does the metal SrVO₃, and VO₂, whose ions really pair."], "caution": "Some of these results are doubtful; see the notes after them.", "values": {"formation_energy_eV_per_atom": -0.71, "energy_above_hull_meV_per_atom": 281, "band_gap_eV": 1.03, "gap_is_direct": true, "least_direct_gap_eV": 1.03, "density_g_per_cm3": 2.82, "volume_Å3_per_atom": 26.02, "magnetic_order": "ferromagnetic", "kind_of_order_is_decided_in_this_method": false, "net_moment_μB_per_formula_unit": 1.0, "dimensions_of_bonding": 1, "is_polar": true, "nearest_neighbours_Å": {"Mo–N": 1.67, "Mo–Cl": 2.26}, "neighbours": {"Mo1": "2 N at 2.10 and 2.11 Å and 4 Cl (2 at 2.27, 1 at 2.28 and 1 at 2.29 Å) [MoN₂Cl₄ octahedron, angles 80 to 99°]", "Mo2 and Mo3": "1 N at 1.67 Å and 5 Cl (4 at 2.26 to 2.54 and 1 at 2.85 to 2.87 Å) [MoNCl₅ octahedron, uneven bonds, angles 71 to 102°]", "N1 and N2": "2 Mo (1 at 1.67 and 1 at 2.10 to 2.11 Å) (169 to 176° apart)", "Cl1, Cl2, Cl3, Cl5, Cl6, Cl7, Cl9 and Cl11": "1 Mo at 2.26 to 2.29 Å", "Cl4 and Cl8": "2 Mo (1 at 2.38 to 2.42 and 1 at 2.85 to 2.87 Å) (87 to 88° apart)", "Cl10": "2 Mo at 2.49 and 2.54 Å (93° apart)"}, "shortest_distances_of_other_pairs_Å": {"Mo–Mo": 3.65}, "lowest_mixture_of_other_formulas": [{"formula": "MoCl3", "space_group": "C2/m", "share_of_atoms": 0.5, "formation_energy_eV_per_atom": -1.308, "structure_is_from": "the Materials Project"}, {"formula": "MoCl5", "space_group": "P-1", "share_of_atoms": 0.375, "formation_energy_eV_per_atom": -0.9, "structure_is_from": "the Materials Project"}, {"formula": "N2", "share_of_atoms": 0.125}], "energy_above_that_mixture_meV_per_atom": 281}, "measured": ["Measured at an unlisted temperature: a = 12.560 Å, b = 10.019 Å and c = 13.301 Å (Dinh et al., Zeitschrift für anorganische und allgemeine Chemie 628, 1921, 2002; COD 1536435). The relaxed volume is 0.5% smaller. In the measured cell, the relaxed fractional coordinates put every atom within 0.29 Å of its measured place.", "Measured: volume 26.15 Å³/atom (diffraction)."], "structure": {"cell": {"a": 12.552, "b": 9.875, "c": 13.436}, "sites": [["Mo", "4a", 0.0324, 0.1736, 0], ["Mo", "4a", 0.1814, 0.3797, 0.1881], ["Mo", "4a", 0.232, 0.7147, 0.6066], ["N", "4a", 0.1072, 0.2829, 0.114], ["N", "4a", 0.1161, 0.7598, 0.5559], ["Cl", "4a", 0.0079, 0.0181, 0.1228], ["Cl", "4a", 0.0266, 0.3774, 0.922], ["Cl", "4a", 0.0474, 0.9527, 0.3788], ["Cl", "4a", 0.0788, 0.5819, 0.1762], ["Cl", "4a", 0.1135, 0.3292, 0.3391], ["Cl", "4a", 0.1549, 0.7692, 0.9809], ["Cl", "4a", 0.1698, 0.249, 0.6999], ["Cl", "4a", 0.174, 0.5862, 0.7498], ["Cl", "4a", 0.1996, 0.111, 0.9502], ["Cl", "4a", 0.2293, 0.482, 0.5356], ["Cl", "4a", 0.2414, 0.8951, 0.2066]], "relaxed_in": "r²SCAN+U+rVV10 (U = 2.7 eV on Mo)", "before_relaxation": {"source": "a measured one from the Crystallography Open Database", "space_group": "Pca2_1", "cell": {"a": 12.56, "b": 10.019, "c": 13.301}, "sites": [["Mo", "4a", 0.0277, 0.1689, 0], ["Mo", "4a", 0.1858, 0.3799, 0.1821], ["Mo", "4a", 0.236, 0.7117, 0.6088], ["N", "4a", 0.1089, 0.2856, 0.1085], ["N", "4a", 0.12, 0.7606, 0.5603], ["Cl", "4a", 0.0113, 0.0316, 0.1334], ["Cl", "4a", 0.0177, 0.3635, 0.9173], ["Cl", "4a", 0.0585, 0.9673, 0.3928], ["Cl", "4a", 0.0806, 0.5783, 0.1726], ["Cl", "4a", 0.1184, 0.3281, 0.3339], ["Cl", "4a", 0.1561, 0.7715, 0.9803], ["Cl", "4a", 0.1683, 0.2475, 0.6859], ["Cl", "4a", 0.1737, 0.5777, 0.7483], ["Cl", "4a", 0.1895, 0.1075, 0.9439], ["Cl", "4a", 0.2301, 0.4872, 0.5302], ["Cl", "4a", 0.2376, 0.8833, 0.2146]]}}, "notes_on_the_results": {"notes": ["DFT reaches this structure both by itself and after a learned potential has taken the relaxation's first steps. No distortion of lower symmetry was looked for, except any that an order of spins or orbitals brings, so the crystal may be unstable against one.", "Through its 2 N and 4 Cl, Mo1 shares corners with 2 Mo (Mo–N–Mo 169 to 176°). Through their 1 N and 5 Cl, Mo2 and Mo3 each share a face with 1 Mo, and a corner with 1 Mo (Mo–N–Mo 169 to 176°).", "The strongest bonds, judged by their lengths, form chains, and the shortest contact between those is Cl–Cl at 3.37 Å.", "The magnetic order is undecided, since the lowest states are too close to rank with confidence. The spins lie 7.2 Å or more apart and hardly couple, so they would be paramagnetic at all but the lowest temperatures.", "Occupations of the d shells' natural orbitals, out of 1 for each spin, with U = 2.7 eV on Mo: Mo1, majority 0.94, 0.48, 0.44, 0.40, 0.39 and minority 0.44, 0.43, 0.32, 0.30, 0.23; Mo2, majority 0.55, 0.50, 0.48, 0.44, 0.32 and minority 0.48, 0.47, 0.45, 0.43, 0.31; Mo3, majority 0.54, 0.51, 0.48, 0.44, 0.32 and minority 0.48, 0.47, 0.44, 0.43, 0.30.", "The electrons with a U may settle in several states, and this is the lowest that a search found in this cell.", "The band gap is direct, at Γ. Both edges of the gap belong to the majority spin.", "The gap in r²SCAN+U+rVV10 may be too narrow, but a U on Mo or W can also open a gap in a crystal that is really a metal."]}, "run_times": {"relaxation_and_ground_state": ["The learned potential PET-MAD, first guess at the structure, which DFT may not use (64 atoms): 28 s on 4 vCPUs (AMD EPYC).", "r²SCAN+U+rVV10 single point, 24 runs: from 22 s (64 atoms, 8 k-points, spin-polarised, light settings) to 4.4 min (128 atoms, 4 k-points, spin-polarised, light settings) on 16 vCPUs, summing to 31 min.", "r²SCAN+U+rVV10 search for the lowest filling of the orbitals, 3 runs (64 atoms, 2 k-points, spin-polarised, light settings): 2.1 to 15 min each on 16 vCPUs (Intel Xeon), summing to 32 min.", "r²SCAN+U+rVV10 relaxation, 4 runs (64 atoms, spin-polarised): from 60 s (4 k-points, 7 steps) to 4.3 min (3×3×3 k-mesh, 11 steps) on 16 vCPUs, summing to 9.2 min.", "r²SCAN+U+rVV10 single point with band energies, 2 runs (64 atoms, 24 k-points, spin-polarised): 72 s (bands at 5 k-points) and 11 min (bands at 53 k-points) on 16 vCPUs.", "Together these used 22 vCPU-hours."]}}